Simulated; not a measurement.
{"formula": "Ba2V2O7", "space_group": "P-1", "property": "pair of antisites", "of": {"defect": "Ba and V on each other's sites", "ends_as": "another defect, in which an exchanged atom lies far from the site that it was given", "charge": 0}, "method": {"name": "r²SCAN supercell, relaxed in a fixed cell", "program": "dft", "known_error": "It wasn't checked against measurement; in our tests larger cells changed it by up to 0.52 eV, and may change it by more where the two atoms aren't neighbours or leave their sites."}, "notes": ["Two nearby atoms of unlike elements, from among Ba and V, were exchanged in a supercell of 88 atoms that repeats every 10.3 Å, and all atoms were relaxed in the fixed cell.", "Only the neutral defect was calculated, though in a crystal with a gap a charged one may cost less.", "An element's sites are numbered in the order in which the structure lists them.", "The remaining notes are on the crystal's structure and ground state.", "In our tests on thirteen oxides of pentavalent V, the gap in r²SCAN was from 13% narrower than the measured one to 30% wider, and more often wider."], "caution": "Some of these results are doubtful; see the notes after them.", "structure": {"cell": {"a": 7.336, "b": 7.344, "c": 13.572, "alpha": 80.76, "beta": 87.63, "gamma": 89.63}, "sites": [["Ba", "2i", 0.0862, 0.3308, 0.1575], ["Ba", "2i", 0.2289, 0.741, 0.3449], ["Ba", "2i", 0.3304, 0.2844, 0.8581], ["Ba", "2i", 0.3605, 0.8702, 0.6417], ["V", "2i", 0.1575, 0.8092, 0.0841], ["V", "2i", 0.1719, 0.1961, 0.4134], ["V", "2i", 0.2301, 0.401, 0.6035], ["V", "2i", 0.4331, 0.8027, 0.8943], ["O", "2i", 0.0049, 0.3233, 0.9541], ["O", "2i", 0.0076, 0.1195, 0.3478], ["O", "2i", 0.0563, 0.9516, 0.1535], ["O", "2i", 0.091, 0.2854, 0.5248], ["O", "2i", 0.0937, 0.4421, 0.7008], ["O", "2i", 0.2911, 0.6627, 0.1585], ["O", "2i", 0.2951, 0.3525, 0.3357], ["O", "2i", 0.2977, 0.9229, 0.9782], ["O", "2i", 0.2992, 0.6676, 0.8362], ["O", "2i", 0.3145, 0.0166, 0.4474], ["O", "2i", 0.3133, 0.5977, 0.5392], ["O", "2i", 0.3974, 0.2601, 0.6536], ["O", "2i", 0.3973, 0.3172, 0.0476], ["O", "2i", 0.4801, 0.033, 0.1957]], "relaxed_in": "r²SCAN", "starting_structure": "a calculated one from the Materials Project"}, "values": {"energy_to_exchange_two_nearby_atoms_eV": 4.62}, "ground_state": {"method": "r²SCAN", "program": "dft", "energy_above_hull_meV_per_atom": 0, "magnetic_order": "none"}, "notes_on_the_results": {"notes": ["The cheapest pair is Ba3–V1 (3.90 Å), whose exchange takes 4.62 eV.", "The exchanged V ends 2.2 Å and the exchanged Ba ends 0.9 Å from the site that it was given, so the energy is that of what the swap turns into, and not of a plain pair of antisites. The distances that shorten by 0.4 Å or more, to under 3.6 Å, are 1 O–V from 2.80 to 1.65 Å, 2 O–V from 4.00 to 1.67 Å, 1 O–V from 2.69 to 1.76 Å, 1 O–V from 2.79 to 1.77 Å, 1 V–V from 4.00 to 2.85 Å, 1 Ba–V from 5.12 to 3.52 Å and 16 more, which may include new bonds. In all, 1 V, 1 Ba and 2 O move by 0.6 to 2.2 Å.", "The crystal's gap in r²SCAN is 3.92 eV, and the swap leaves 6.0 electrons in it, about 1.1 eV above the valence band, and 8.0 empty states in it, about 3.2 eV above the valence band. Further filled levels lie up to about 0.1 eV above the valence band.", "A learned potential (PET-OMat) gave DFT its first guesses, and looked for other minima only for other pairs. Also relaxed: Ba4–V4 (3.45 Å), 0.24 eV higher; Ba3–V3 (3.53 Å), 0.37 eV higher; Ba4–V2 (3.53 Å) from a pushed guess, 0.56 eV higher; Ba4–V2 (3.53 Å) from its first guess, 0.96 eV higher; Ba1–V1 (3.53 Å), 0.98 eV higher. Further pairs were relaxed only with that potential, which puts Ba4–V1 (5.95 Å), another Ba4–V1 (5.95 Å), Ba2–V1 (3.55 Å) and 18 more higher, though it can misrank them, but can't rule out Ba1–V2 (3.54 Å), Ba4–V2 (4.05 Å), Ba4–V3 (3.70 Å) and 4 more.", "The remaining notes are on the crystal's structure and ground state.", "Learned potentials relaxed some other structures of this formula and put them higher, and DFT didn't calculate them, so one may still be lower."]}, "run_times": {"this_property": ["The learned potential PET-OMat, relaxations of a supercell with an antisite pair (88 atoms, 33 defect positions): 5.2 min on 16 vCPUs (Intel Xeon).", "r²SCAN relaxation in a fixed cell, 8 runs (88 atoms, 4 k-points): from 42 s (7 steps) to 1.8 min (14 steps) on 16 vCPUs (AMD EPYC), summing to 8.4 min.", "r²SCAN single point, 16 runs: from 17 s (44 atoms, 24 k-points) to 58 s (88 atoms, 4 k-points, spin-polarised) on 16 vCPUs, summing to 11 min.", "r²SCAN single point (44 atoms, 8 k-points): 23 s on 4 vCPUs (AMD EPYC).", "Together these used 6.5 vCPU-hours.", "Its runs, timed or not, include those on the perfect crystal."]}}